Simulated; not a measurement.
{"formula": "ZnAlON", "space_group": "Pmc2_1", "property": "point defect", "of": {"defect": "N on O's site"}, "method": {"name": "DD-RSH-CAM supercell at one k-point, with the atoms held where r²SCAN left them after a search in PBEsol, and corrected for its size", "program": "VASP 6.6.1, with our DFT code for the band gap and the permittivities, and pydefect 0.10.1 for the correction"}, "notes": ["Charges from +1 to −1 were calculated, in a supercell of 64 atoms whose images lie 9.8 Å apart. There, at one mean-value k-point, away from Γ, VASP relaxed eight defect structures with PBEsol, and then, with r²SCAN, the best at each charge that the defect held. A relaxation stops, often at its first step in the second functional, once it is predicted to gain under 4 meV more in the first or 8 meV in the second, and that gain is counted. One that runs out of steps may have up to 50 meV left. The size correction (after Kumagai and Oba) uses a static permittivity of 8.4 to 10.0 by axis.", "VASP then ran DD-RSH-CAM on four of the defect's structures and on the perfect cell, with the atoms held. Those are the states that were stable in r²SCAN or might become so, and the hybrid hasn't tested any other charge. The valence-band top is the perfect cell's highest level, moved by r²SCAN's step from its k-point to the true top, and the gap of 4.5 eV is DD-RSH-CAM's by our DFT code. DD-RSH-CAM's share of exact exchange falls from 100% at short range to 24% at long range, which is the inverse of the crystal's electronic permittivity, and is half way between at 0.3 Å.", "Only the nearest neighbours are listed, so longer bonds may be left out.", "In our tests on nine oxides of Zn, Cd or main-group metals, DD-RSH-CAM's gap was always wider than the measured one, by 0.7 eV on average. So this gap may be too wide, and levels may lie nearer one edge or both than is given.", "The remaining notes are on the crystal's structure and ground state.", "The gap of an oxide of Zn, Cd, In or tetravalent Sn in r²SCAN is often half the real one."], "caution": "Some of these results are doubtful; see the notes after them.", "values": {"host_band_gap_eV": 4.46, "stable_charges": [0, -1], "transition_levels": [{"charges": "0/-1", "above_valence_band_eV": 1.58, "below_conduction_band_eV": 2.88}]}, "structure": {"cell": {"a": 3.146, "b": 5.514, "c": 5.084}, "sites": [["Zn", "2a", 0, 0.1504, 0], ["Al", "2b", 0.5, 0.3352, 0.4872], ["O", "2b", 0.5, 0.3609, 0.8456], ["N", "2a", 0, 0.1899, 0.3849]], "relaxed_in": "r²SCAN", "starting_structure": "a calculated one from the Open Quantum Materials Database"}, "ground_state": {"method": "r²SCAN", "program": "our DFT code", "energy_above_hull_meV_per_atom": 0, "magnetic_order": "none"}, "notes_on_the_results": {"notes": ["As the Fermi level rises through the gap, the defect's charge goes from 0 to −1. (0/−1) lies 1.58 eV above the valence-band top and 2.88 eV below the conduction-band bottom. No positive state was found to be stable in the gap (though the crossing (+1/0) lies only 0.22 eV inside the valence band).", "Counting from the valence-band top, the study from r²SCAN's energies, in HSE06's gap of 3.4 eV, has (0/−1) at 1.20 eV. That puts (0/−1) 2.24 eV below HSE06's conduction-band bottom.", "At a charge of −1, it has 2 Al at 1.82 Å and 2 Zn at 1.96 Å, where O had 2 Al at 1.83 Å and 2 Zn at 2.11 Å. At a charge of 0, with one unpaired electron and 58% of the atoms' spin on one N, it has 2 Al at 1.86 Å and 2 Zn at 2.03 Å, where O had 2 Al at 1.83 Å and 2 Zn at 2.11 Å.", "At a charge of 0, DD-RSH-CAM leaves a force of 0.8 eV/Å, net of any in the perfect cell, on an atom, so that state might gain up to some tenths of an eV by relaxing."], "on_the_method": {"known_error": "This sort of defect wasn't checked systematically, but donors' levels deeper than 0.1 eV were 0.4 eV from measured ones on average, and anion vacancies' 0.2 eV."}}, "run_times": {"this_property": ["Our DFT code, r²SCAN DFPT permittivity and Born charges with their ground state (8 atoms, 168 k-points, further k-points of its own for the field's response): 9 s on 16 vCPUs (AMD EPYC).", "Our DFT code, RPA@r²SCAN dielectric matrix at one q-point with its ground state (8 atoms, 4 k-points, 792 empty bands, 150 eV screening cutoff): 19 s on 4 vCPUs (AMD EPYC).", "Our DFT code, DD-RSH-CAM single point (8 atoms, 108 k-points): 30 s on 16 vCPUs (AMD EPYC).", "Our DFT code, DD-RSH-CAM's screened stand-in single point with band energies (8 atoms, 108 k-points, bands at 4 k-points): 52 s on 16 vCPUs (AMD EPYC).", "Our DFT code, r²SCAN single point (8 atoms, 108 k-points): 6 s on 4 vCPUs (AMD EPYC).", "Our DFT code, HSE06 single point with band energies (8 atoms, 108 k-points, bands at 4 k-points): 34 s on 16 vCPUs (AMD EPYC).", "Our DFT code, r²SCAN single point with band energies (8 atoms, 250 k-points, bands at 4 k-points): 9 s on 4 vCPUs (AMD EPYC).", "Our DFT code, r²SCAN DFPT Γ-point phonons, permittivity and Born charges with their ground state (8 atoms, 168 k-points, further k-points of its own for the field's response): 18 s on 16 vCPUs (AMD EPYC).", "pydefect, finite-size charge corrections, 14 runs: 2 to 3 s each on 4 vCPUs (AMD EPYC), summing to 34 s.", "Its runs, timed or not, include those on the perfect crystal, and the semilocal search for the defect's structures."]}}